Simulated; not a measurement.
{"title": "On Ni(111) with an adatom, one Ni atom takes 1 CO", "sort": "ligands on a metal's adatom", "process": "A model of a step in thermal atomic layer etching. Materials and reagents are varied systematically, so this pair needn't be a known or workable etch.", "surface": "Ni(111) with an adatom. The reacting atom is the added Ni. It starts with 3 Ni as neighbours.", "notation": "Each energy is that of its equation's right side less the left, so it's negative where energy is released. What isn't in square brackets is a gas.", "series": [{"series": "On metals with an adatom, a metal atom takes 1 CO", "what_changes": "the surface", "here": "Ni(111) with an adatom"}, {"series": "On a face-centred cubic metal's (111) face with an adatom, a metal atom takes 1 CO", "what_changes": "the metal", "here": "Ni"}, {"series": "On Ni(111) with an adatom, one Ni atom takes one CO after another", "what_changes": "their number", "here": 1}], "method": {"slab": "The slab was cut from the crystal at r²SCAN+rVV10's lattice, with 3 atomic layers, of which the lowest is held at the bulk's places. One further atom sits where the crystal would go on. For this record DFT relaxed all but the 25 held atoms of the slab's 76 (Ni₇₆), in a periodic cell of 12.25 by 12.25 Å at 60° (1.30 nm²) that is 25 Å high.", "dft": "Plane-wave PAW DFT in our DFT code, with a cutoff of 570 eV (around which the plane waves fade out), a 3×3 mesh of k-points centred on Γ, Gaussian smearing of 0.1 eV and a dipole correction. Each gas is one molecule in a box, at the same cutoff. Structures were converged on r²SCAN+rVV10's own forces, to 0.03 eV/Å unless a doubt says otherwise, by our optimiser, in which a learned potential only chooses the next point. Each energy is then a single point with a search for lower electronic states, magnetic ones included. That search keeps the metal's magnetic order.", "search": "Each changed surface was searched with the potential PET-MAD-S 1.6, learned from r²SCAN without spin, with D3(BJ) added, in 144 to 192 relaxations from random starts, short hot dynamics and ligands placed anew. The lowest forms were then annealed and ranked again by a second learned potential, for further starts. Only forms in which every ligand is whole and bonded to the reacting atom, and no other metal atom has moved by over 1.6 Å, were counted. Each ligand also had to be no more than 0.3 Å further from the adatom than from the terrace. Molecules' shapes and spins were searched with the learned potential OrbMol-v2. DFT relaxed the lowest one or few of each, and its own lowest is given. A lower form may exist.", "crystal": "The bulk crystal is Ni in the space group Fm-3m, relaxed in r²SCAN+rVV10, with a 23×23×23 mesh of k-points."}, "known_errors": ["This sort of step hasn't been checked against measurements on surfaces.", "A search with twice the effort and another seed led DFT to a form of one of the changed surfaces over 0.1 eV lower in 11 of 46 repeated cases (by up to 1.33 eV). Those repeats were made without any deeper search. On halides, slabs with 1.5 to 2.1 times the atoms changed 12 cases' energies by 0.076 eV on average (2.1% of their mean size), and by at most 0.22. VASP, on the same structures and where it found the same total moments, changed 26 cases' energies by 0.035 eV on average (1.3% of their mean size), and by at most 0.18. A finer k-mesh changed 24 cases' energies by 0.007 eV on average (0.2% of their mean size), and by at most 0.08.", "Molecules and crystals passed our check of the changes between like cases, against measured or tabulated enthalpies, which include the vibrations that these energies lack. r²SCAN+rVV10's mean errors, with their shares of the enthalpies' mean size, were 0.17 eV (5%) for 19 sublimations of halides, 0.10 eV (9%) for 13 gaseous dimers and adducts, 0.31 eV (33%) for 9 gas reactions that each exchange two to four F for Cl (half of it from InF₃ alone) and 0.33 eV (35%) for 4 reactions that form gaseous acetylacetonates. In the first two groups its values mostly lie above the enthalpies. On r²SCAN+rVV10's structures the four shares were 4, 8, 50 and 52% in HSE06-D3(BJ); 11, 10, 39 and 46% in rev-vdW-DF2; 43, 42, 41 and 53% in RPBE; 4, 5, 35 and 24% in ωB97M-V.", "No carbonyl was checked against measurements, and these methods may all bind CO far too strongly. The hybrids bind two CO to gaseous CoCl₂, NiCl₂ and CuCl 24 to 59% more weakly than r²SCAN+rVV10 does.", "Energies are electronic ones, extrapolated to no smearing, with no zero-point, thermal or entropy terms and no spin–orbit coupling. They hold for this slab and coverage, and the slab's size wasn't varied for this case.", "These are differences between minima. No barrier was calculated, nor any decomposition of the ligands, and each gas is the one written molecule, though some would condense or form larger ones."], "values": [{"quantity": "energy to take up the last ligand", "definition": "[the starting surface] + CO → [the surface with 1 CO on its Ni atom]", "eV": {"r²SCAN+rVV10": -1.98, "rev-vdW-DF2": -1.77, "RPBE": -1.14}}, {"quantity": "energy for the atom to leave with its ligands", "definition": "[the surface with 1 CO on its Ni atom] → [the surface without its Ni atom] + Ni(CO)", "eV": {"r²SCAN+rVV10": 3.38, "rev-vdW-DF2": 2.87, "RPBE": 1.94}}, {"quantity": "energy of the whole removal from this site", "definition": "[the starting surface] + CO → [the surface without its Ni atom] + Ni(CO)", "eV": {"r²SCAN+rVV10": 1.41, "rev-vdW-DF2": 1.1, "RPBE": 0.8}}, {"quantity": "energy of the whole removal from the bulk crystal", "definition": "[one Ni atom's share of the bulk crystal] + CO → Ni(CO)", "eV": {"r²SCAN+rVV10": 2.71, "rev-vdW-DF2": 2.24, "RPBE": 1.79}}], "notes": ["With 1 CO, a CO is bound side-on, by its O too."], "states": {"about": "All of these are r²SCAN+rVV10's, unless a key names another method. An atom's number is its place in the cell, and a bonded neighbour is any atom within about 1.3 times the sum of the covalent radii. Atoms' moments are Hirshfeld's. Where a molecule has no bound empty level, its LUMO is a state of its box. A d band's centre is taken from 10 eV below the Fermi level to 5 eV above. The dipole is the whole cell's, and is positive where its positive end is on top. Numbers differ from state to state. Positions are those of the reacting atom, its ligands and their bonded neighbours, or of the atoms around a vacancy, with the vacuum along +z.", "each": [{"state": "the starting surface", "formula": "Ni₇₆", "bonded_neighbours_Å": {"Ni76": "Ni68 2.29, Ni63 2.29, Ni64 2.29"}, "bonds_that_tie_it_to_the_surface_Å": {"Ni76": [2.29, 2.29, 2.29]}, "bader_charges_e": {"Ni76": 0.11}, "moments_muB": {"cell": 57.76, "Ni76": 0.97}, "work_function_eV": 4.6, "d_band_centres_from_the_fermi_level_eV": {"Ni76": -1.44}, "cell's_moment_by_method_muB": {"r²SCAN+rVV10": 57.8, "rev-vdW-DF2": 52.6, "RPBE": 52.8}, "dipole_e_Å": 0.22, "positions_Å": "Ni63 7.34 4.24 9.96; Ni64 9.81 4.24 9.96; Ni68 8.58 6.38 9.96; Ni76 8.57 4.95 11.76"}, {"state": "the surface with 1 CO on its Ni atom", "formula": "Ni₇₆CO", "other_starts_relaxed_by_dft_lie_higher_by_eV": [0.0, 0.0, 0.11, 0.15], "bonded_neighbours_Å": {"Ni76": "C77 1.96, O78 2.04, Ni63 2.26, Ni68 2.37, Ni64 2.37"}, "bonds_that_tie_it_to_the_surface_Å": {"Ni76": [2.26, 2.37, 2.37]}, "ligands'_bonds_to_metal_atoms_Å": ["CO: C77–Ni64 2.09, C77–Ni68 2.09, C77–Ni69 1.82, C77–Ni76 1.96, O78–Ni76 2.04"], "rise_from_its_starting_place_Å": 0.05, "bader_charges_e": {"Ni76": 0.36, "C77": 0.51, "sum over the ligands": -0.63}, "moments_muB": {"cell": 57.3, "Ni76": 0.75, "C77": -0.06}, "work_function_eV": 4.84, "d_band_centres_from_the_fermi_level_eV": {"Ni76": -1.64}, "cell's_moment_by_method_muB": {"r²SCAN+rVV10": 57.3, "rev-vdW-DF2": 50.9, "RPBE": 51.3}, "dipole_e_Å": 0.05, "positions_Å": "Ni63 7.30 4.21 9.91; Ni64 9.81 4.24 10.02; Ni68 8.57 6.37 10.02; Ni69 11.04 6.37 10.02; Ni76 8.36 4.83 11.81; C77 10.02 5.79 11.41; O78 9.97 5.76 12.64"}, {"state": "CO", "formula": "CO", "bader_charges_e": {"C1": 1.21}}, {"state": "the surface without its Ni atom", "formula": "Ni₇₅", "moments_muB": {"cell": 57.36}, "work_function_eV": 4.89, "dipole_e_Å": 0.0}, {"state": "Ni(CO)", "formula": "NiCO", "other_starts_relaxed_by_dft_lie_higher_by_eV": [0.0], "bonded_neighbours_Å": {"Ni1": "C2 1.64"}, "bader_charges_e": {"Ni1": 0.23, "C2": 0.95}, "homo_lumo_gap_eV": {"r²SCAN+rVV10": 1.93}, "positions_Å": "Ni1 7.30 7.85 6.82; C2 8.13 8.03 8.22; O3 8.72 8.15 9.20"}]}, "run_times": ["r²SCAN+rVV10 relaxation in our DFT code, with the learned potential PET-MAD choosing the steps, 8 runs (75 to 78 atoms): 393 to 2,214 s each on 32 vCPUs (AMD EPYC, Intel Xeon).", "r²SCAN+rVV10 single point in our DFT code, with a search for lower electronic states, 8 runs (75 to 78 atoms): 410 to 698 s each on 32 vCPUs (AMD EPYC).", "rev-vdW-DF2 single point in our DFT code, with a search for lower electronic states, 3 runs (75 to 78 atoms): 137 to 300 s each on 32 vCPUs (AMD EPYC, Intel Xeon).", "RPBE single point in our DFT code, with a search for lower electronic states, 3 runs (75 to 78 atoms): 139 to 169 s each on 32 vCPUs (AMD EPYC).", "search for low forms with the learned potential PET-MAD and D3(BJ), 2 runs (75 to 78 atoms): 1,270 to 1,508 s each on 16 vCPUs (AMD EPYC).", "anneals by molecular dynamics, and relaxations with a learned potential, and not DFT, 2 runs (75 to 78 atoms): 90 to 129 s each on one shared H100.", "search for a molecule's low forms with the learned potential OrbMol-v2, 2 runs (3 atoms): 7 to 20 s each on 8 vCPUs (AMD EPYC).", "r²SCAN+rVV10 relaxation of a molecule in our DFT code, with the learned potential OrbMol-v2 choosing the steps, 3 runs (2 to 3 atoms): 11 to 178 s each on 16 vCPUs (AMD EPYC, Intel Xeon).", "r²SCAN+rVV10 single point of a molecule in our DFT code, with a search for lower electronic states, 3 runs (2 to 3 atoms): 36 to 135 s each on 8 vCPUs (AMD EPYC).", "rev-vdW-DF2 single point of a molecule in our DFT code, with a search for lower electronic states, 2 runs (2 to 3 atoms): 18 to 28 s each on 8 vCPUs (AMD EPYC).", "RPBE single point of a molecule in our DFT code, with a search for lower electronic states, 2 runs (2 to 3 atoms): 11 to 13 s each on 8 vCPUs (AMD EPYC).", "r²SCAN+rVV10 single point of the bulk crystal in our DFT code, with a search for lower electronic states (1 atoms): 4 s on 16 vCPUs (AMD EPYC).", "rev-vdW-DF2 single point of the bulk crystal in our DFT code, with a search for lower electronic states (1 atoms): 5 s on 16 vCPUs (AMD EPYC).", "RPBE single point of the bulk crystal in our DFT code, with a search for lower electronic states (1 atoms): 5 s on 16 vCPUs (AMD EPYC)."]}